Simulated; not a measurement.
{"formula": "AuGeAs", "space_group": "C2", "property": "doping limits", "method": {"name": "r²SCAN supercells of the charged native defects, at one k-point, corrected for their size, and set against HSE06's band edges", "program": "VASP 6.6.1, with our DFT code for the band edges and the permittivity, and pydefect 0.10.1 for the correction", "known_error": "Where two crystals' limits differed by 0.75 eV or more, the one with the lower value had reached the higher measured carrier density in 26 of 26 p-type pairs, mostly against three oxides, and 36 of 47 n-type ones, and in wide gaps the limits can be too hopeful by 0.7 eV or more."}, "notes": ["A limit is the Fermi level at which the first of these native defects costs nothing, and says nothing of whether a dopant dissolves or is shallow."], "caution": "The crystal's structure or ground state is in some doubt; see the notes after the results.", "structure": {"cell": {"a": 7.51, "b": 6.267, "c": 6.338, "beta": 118.85}, "sites": [["Au", "4c", 0.2486, 0, 0.2468], ["Ge", "4c", 0.1858, 0.3693, 0.0791], ["As", "4c", 0.1853, 0.1255, 0.5851]], "relaxed_in": "r²SCAN", "starting_structure": "a calculated one from the Materials Project"}, "values": {"host_band_gap_eV": 0.45, "p_type_limit_above_valence_band_eV": -0.04, "n_type_limit_below_conduction_band_eV": -0.37, "growth_for_these_limits": "the best for each doping"}, "ground_state": {"method": "r²SCAN", "program": "our DFT code", "energy_above_hull_meV_per_atom": 36, "magnetic_order": "none"}, "notes_on_the_results": {"notes": ["The limits are from vacancies of Au, Ge and As; the vacancies of whole Ge₂ and As₂ groups; interstitial Au, Ge and As; the antisites Au on Ge, Au on As, Ge on Au, Ge on As, As on Au and As on Ge. Net charges are in brackets, with any spin. The elements' usual charges are no guide here, so each is taken with its electrons paired at growing charges of both signs, up to one that is too great for it, and beyond 4 only as far as its ions' full charges lead. Unpaired electrons are tried where one of those states has a level for them. A listed state needn't be the defect's stable one anywhere in the gap, and at a high charge may include carriers that the host traps beside it. A defect that rebuilds its bonds in a way that wasn't calculated may cost less, which would make a limit too hopeful. No group was calculated as an interstitial. The supercell has 48 atoms, and its images lie 9.8 Å apart. There, at one mean-value k-point, away from Γ, VASP relaxed 162 defect structures with PBEsol, and then, with r²SCAN, each defect's best at each charge that it held. A relaxation stops, often at its first step in the second functional, once it is predicted to gain under 4 meV more in the first or 8 meV in the second, and that gain is counted. One that runs out of steps may have up to 50 meV left. The size correction (after Kumagai and Oba) uses a static permittivity of 16 to 35 by axis.", "Aligned by the mean electrostatic potential, HSE06's valence-band top lies 0.10 eV below r²SCAN's, and its conduction-band bottom 0.10 eV above r²SCAN's, whose gap is 0.26 eV with the supercell's settings. These values leave out spin–orbit coupling, which hardly changes the ground state's gap. The chemical potentials are bounded by the crystal's competing phases, calculated in our DFT code with r²SCAN at 0 K. Any lower form of its own formula is ignored.", "p-type limit: −0.04 eV, counted from the valence-band top into the gap, and so inside the band. Only with the Fermi level there would As on Ge (+) cost nothing. By HSE06's edges that is too near the edge to tell whether p-type doping is hindered. This is in the growth that favours p-type doping most, with chemical potentials, counted from the elements at 0 K, of 0.00 eV for Au, 0.00 eV for Ge and −0.28 eV for As, in equilibrium with elemental Au and elemental Ge.", "In that growth, with the Fermi level at the valence-band top, the formation energies, in the order in which the donors would pin it, are 0.04 eV for As on Ge (+), 1.17 eV for Au on As (2+), 2.58 eV for Ge on Au (3+), 2.92 eV for interstitial As (3+), 1.96 eV for interstitial Ge (2+), 1.02 eV for Au on As (+, spin 1/2), 4.31 eV for interstitial Ge (4+), 2.22 eV for Ge on Au (2+, spin 1/2), 2.24 eV for As on Au (2+), 4.03 eV for interstitial Ge (3+, spin 1/2), 1.39 eV for interstitial Au (+), 1.50 eV for Au on Ge (+), 1.51 eV for the As vacancy (+), 3.45 eV for the As₂ vacancy (2+), 1.78 eV for Ge on Au (+), 1.98 eV for As on Au (+, spin 1/2) and 2.14 eV for interstitial As (+). Where a defect costs more at a greater charge, by these energies it never takes that charge with the Fermi level in the gap. For a lower form of interstitial As (3+) there is only a rough estimate from PBEsol, by which it would pin the Fermi level later. As on Ge (+) has 1 As at 2.45 Å, 1 Ge at 2.48 Å and 2 Au at 2.49 Å, where Ge had 1 As at 2.46 Å, 1 Ge at 2.47 Å and 2 Au at 2.49 Å.", "n-type limit: −0.37 eV, counted from the conduction-band bottom into the gap, and so inside the band. Only with the Fermi level there would Ge on As (−) cost nothing. This is in the growth that favours n-type doping most, with chemical potentials, counted from the elements at 0 K, of −0.10 eV for Au, −0.17 eV for Ge and −0.01 eV for As, in equilibrium with solid Au₂As₃ (structure by analogy) and solid GeAs₂ from the Materials Project. The limit depends on how stable solid Au₂As₃ really is, for which only a predicted structure was used.", "In that growth, with the Fermi level at the conduction-band bottom, the formation energies, in the order in which the acceptors would pin it, are 0.37 eV for Ge on As (−), 2.93 eV for the Ge vacancy (4−), 2.38 eV for the Au vacancy (3−), 2.42 eV for the Ge vacancy (3−, spin 1/2), 4.93 eV for the Ge₂ vacancy (6−), 4.25 eV for the Ge₂ vacancy (5−, spin 1/2), 3.89 eV for the Ge₂ vacancy (4−), 1.98 eV for Au on As (2−), 2.00 eV for the Au vacancy (2−, spin 1/2), 2.00 eV for the Ge vacancy (2−), 2.36 eV for As on Au (2−), 3.56 eV for the Ge₂ vacancy (3−, spin 1/2), 1.23 eV for Au on Ge (−), 4.41 eV for interstitial As (3−), 3.32 eV for the Ge₂ vacancy (2−), 3.48 eV for interstitial Ge (2−), 1.75 eV for the Au vacancy (−), 3.80 eV for interstitial As (2−, spin 1/2), 1.91 eV for Ge on Au (−), 1.94 eV for the Ge vacancy (−, spin 1/2), 4.15 eV for the As₂ vacancy (2−), 3.34 eV for interstitial As (−) and 3.52 eV for the Ge₂ vacancy (−, spin 1/2). Where a defect costs more at a greater charge, by these energies it never takes that charge with the Fermi level in the gap. Ge on As (−) has 1 Ge at 2.44 Å, 1 As at 2.50 Å and 2 Au at 2.51 Å, where As had 1 As at 2.45 Å, 1 Ge at 2.46 Å and 2 Au at 2.53 Å.", "The Au vacancy (+), the Ge vacancy (2+), the Ge vacancy (+), the As vacancy (3+), the As vacancy (2+), the Ge₂ vacancy (2+), the Ge₂ vacancy (+), the As₂ vacancy (4+), the As₂ vacancy (3+), interstitial Au (3+), interstitial Au (2+), Au on Ge (3+), Au on Ge (2+), Au on As (4+), Au on As (3+), Ge on As (+), As on Au (4+), As on Au (3+), As on Ge (3+) and As on Ge (2+) are left out, since each doesn't hold that charge here, and takes electrons from the valence band or from distant atoms. The As vacancy (−), the Ge₂ vacancy (8−), the Ge₂ vacancy (7−), the As₂ vacancy (4−), the As₂ vacancy (3−), interstitial Au (−), interstitial Ge (4−), interstitial Ge (−), interstitial Ge (3−), Au on Ge (3−), Au on Ge (2−), Au on As (4−), Au on As (3−), Ge on Au (3−), Ge on Au (2−), Ge on As (3−), Ge on As (2−), As on Au (4−), As on Au (−), As on Au (3−) and As on Ge (−) are left out, since each doesn't hold that charge here, and gives electrons to the conduction band or to distant atoms. Whether a defect holds a charge was tested only in PBEsol or r²SCAN, so a state that is left out might be held with the Fermi level between r²SCAN's band edge and HSE06's. Both limits lie beyond r²SCAN's own band edges, so such a state could pin the Fermi level sooner. A hole or an electron in a wide orbital that is made of a band's own states is taken to move with that band's edge from r²SCAN to HSE06. The formation energies above include that change, which is 0.39 eV for interstitial Ge (4+), 0.29 eV for interstitial Ge (3+, spin 1/2), 0.19 eV for Au on Ge (+), 0.19 eV for Au on As (2+), 0.39 eV for Ge on Au (3+), 0.29 eV for Ge on Au (2+, spin 1/2), 0.19 eV for As on Au (2+), 0.10 eV for As on Au (+, spin 1/2), 0.19 eV for the Au vacancy (3−), 0.10 eV for the Au vacancy (2−, spin 1/2), 0.19 eV for the Ge vacancy (4−), 0.10 eV for the Ge vacancy (3−, spin 1/2), 0.19 eV for the Ge₂ vacancy (4−), 0.19 eV for the Ge₂ vacancy (6−), 0.10 eV for the Ge₂ vacancy (−, spin 1/2), 0.10 eV for the Ge₂ vacancy (3−, spin 1/2), 0.10 eV for the Ge₂ vacancy (5−, spin 1/2), 0.19 eV for interstitial Ge (2−), 0.19 eV for interstitial As (−), 0.38 eV for interstitial As (3−), 0.29 eV for interstitial As (2−, spin 1/2), 0.19 eV for Au on As (2−) and 0.19 eV for As on Au (2−).", "The remaining notes are on the crystal's structure and ground state.", "The crystal lies 36 meV per atom above another structure of this formula, one from our own calculations in space group Cc.", "In r²SCAN, a gap as narrow as this crystal's is often half the real one, or less."]}, "run_times": {"this_property": ["Our DFT code, r²SCAN single point (6 atoms, 75 k-points): 8 s on 4 vCPUs (AMD EPYC).", "Our DFT code, HSE06 single point with band energies, 4 runs (6 atoms, 147 k-points): from 3.0 min (bands at 9 k-points) to 5.5 min (bands at 17 k-points) on 16 vCPUs (AMD EPYC), summing to 18 min.", "Our DFT code, r²SCAN single point with band energies (6 atoms, 144 k-points, bands at 4 k-points): 12 s on 4 vCPUs (AMD EPYC).", "Our DFT code, r²SCAN DFPT Γ-point phonons, permittivity and Born charges with their ground state (6 atoms, 300 k-points, 1,690-point k-mesh for the density and further k-points of its own for the field's response): 3.8 min on 16 vCPUs (AMD EPYC).", "pydefect, finite-size charge corrections, 208 runs: 2 to 3 s each on 4 vCPUs, summing to 7.9 min.", "Its runs, timed or not, include those on the perfect crystal, and any on an element, but not those behind its hull of competing phases."]}}